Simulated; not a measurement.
{"formula": "CoGaWO6", "space_group": "P4_2nm", "property": "band gap under pressure", "method": {"name": "r²SCAN+U (U = 2.3 eV on Co and 3 eV on W), from cells of slightly less and more volume with the shape and atoms relaxed, at 0 K", "program": "dft", "known_error": "In our tests of r²SCAN on nine mostly stiff crystals without moments, the gap's dE/d ln V was on average 1.0 eV from the measured one and its dE/dP 7 meV per GPa, though a soft crystal's error per GPa can be many times that."}, "notes": ["The slopes leave out spin–orbit coupling, which can change them.", "The remaining notes are on the crystal's structure and ground state.", "In a compound of low-spin Fe, Co or Ni without moments, the gap in r²SCAN+U can be too wide as well as too narrow."], "caution": "Some of these results are doubtful; see the notes after them.", "values": {"gap_slope_with_pressure_meV_per_GPa": null, "gap_slope_with_log_volume_eV": null, "least_direct_gap_slope_with_log_volume_eV": -3.09, "hydrostatic_bulk_modulus_GPa": 240}, "structure": {"cell": {"a": 4.521, "c": 8.777}, "sites": [["Co", "2a", 0, 0, 0], ["Ga", "2a", 0, 0, 0.3291], ["W", "2a", 0, 0, 0.6642], ["O", "4c", 0.1926, 0.1926, 0.831], ["O", "4c", 0.1968, 0.1968, 0.1618], ["O", "4c", 0.2015, 0.2015, 0.5051]], "relaxed_in": "r²SCAN+U (U = 2.3 eV on Co and 3 eV on W)", "starting_structure": "a calculated one from the Alexandria database"}, "ground_state": {"method": "r²SCAN+U", "program": "dft", "energy_above_hull_meV_per_atom": 58, "band_gap_eV": 1.84, "band_gap_with_spin_orbit_eV": 1.84, "magnetic_order": "none"}, "notes_on_the_results": {"notes": ["With 2% less and more volume (steps of 0.02 in ln V), and the shape and atoms relaxed, the pressure changes by +5.05 and −4.57 GPa, which is a bulk modulus of 240 GPa. Each 1% of volume changes a by 0.38% and c by 0.24%.", "The r²SCAN+U gap changes by +47 meV when squeezed and by −62 meV when stretched. Those make no single slope, as the top of the valence bands moves to another k-point when squeezed. The squeezed side alone gives a dE/d ln V of −2.35 eV and the stretched side −3.10, and neither counts as a result.", "The least direct gap changes by +62 meV when squeezed and by −62 meV when stretched, so its dE/d ln V is −3.09 eV and its dE/dP is 12.9 meV per GPa."]}, "run_times": {"this_property": ["r²SCAN+U relaxation in a fixed cell, 5 runs (18 atoms, 192 k-points): from 12 s (1 step) to 23 s (4 steps) on 16 vCPUs (Intel Xeon), summing to 90 s.", "r²SCAN+U single point with band energies, 3 runs (18 atoms, 192 k-points): from 34 s (bands at 30 k-points) to 43 s (bands at 31 k-points) on 4 vCPUs (Intel Xeon), summing to 2.0 min.", "Together these used 32 vCPU-minutes."]}}